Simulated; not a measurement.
{"title": "Selective deposition: SiH₃(NiPr₂) [(diisopropylamino)silane] on a layer of the inhibitor aniline on bare Ru(0001)", "layer": {"each_molecule_binds_by": "aniline → C₆H₆N* + ½ H₂", "molecules_in_the_full_cell": 3, "molecules_per_nm2": 1.9, "note": "The layer is taken as given here, whether or not it would form and last at a process's temperature."}, "notation": "A star marks what is bound to the surface, and an inhibitor's group is written as its formula in square brackets.", "series": [{"series": "Selective deposition: SiH₃(NiPr₂) [(diisopropylamino)silane] on a layer of aniline on each surface", "what_changes": "the surface"}, {"series": "Selective deposition: each precursor on a layer of aniline on bare Ru(0001)", "what_changes": "the precursor"}, {"series": "Selective deposition: SiH₃(NiPr₂) [(diisopropylamino)silane] on a layer of each inhibitor on bare Ru(0001)", "what_changes": "the inhibitor"}], "method": {"slab": "The slab was cut from the bulk crystal, with 4 atomic layers. The lowest 2 are held at the bulk's places. Its pattern was then repeated in a wider cell. Learned potentials proposed the layer's packing. For this record DFT relaxed all but the 50 held atoms of the slab's 139 (Ru₁₀₀C₁₈H₁₈N₃), in a periodic cell of 13.49 by 13.49 Å at 120° (1.57 nm²) that is 27.5 Å high. Those atoms and that height are the full layer's.", "dft": "Plane-wave PAW DFT, with a cutoff of 510 eV (around which the plane waves fade out), a 2×2 mesh of k-points shifted from Γ by 0.5 and 0.5 of a step, Gaussian smearing of 0.2 eV and a dipole correction. Each gas is one molecule in a box, at the same cutoff. Structures were converged on r²SCAN+rVV10's own forces, to 0.05 eV/Å, or at worst 0.1, unless a doubt says otherwise, by our optimiser, in which a learned potential only chooses the next point. Each energy is then a single point with a search for lower electronic states, magnetic ones included. The values in optB88-vdW and rev-vdW-DF2 are such single points on r²SCAN+rVV10's structures, and not those methods' own minima or saddles.", "search": "The structures were proposed by the potential PET-MAD (PET-MAD-S 1.6, learned from r²SCAN without spin), with D3(BJ) added. For binding, the whole precursor was dropped on the layer from up to 32 starts, and the lowest were briefly annealed with the layer. A reaction's own start counts as bound too, unless the potential's way in to it has a hump that would hinder it. A lower start behind such a hump is noted, or listed as a reaction if it binds by over 1.8 eV. Each search's energies count from the lowest, in DFT, of a few forms of the layer alone, among them any lower one that it had itself made. These reactions were searched, unless a note says otherwise: the sort that is fastest on the clean face and up to two others, at the roomiest places that the layer leaves, and the likeliest of a few sorts of attack on the inhibitor. For each, the precursor was lowered into the layer from up to 32 starts, held with its bonds half made, and annealed. The lowest structures were climbed to saddles, or scanned along those bonds. Where the top was low, the precursor was also drawn back out by stages, to look for a higher point on its way in. DFT then converged the best path's top and its products, but didn't follow the path between them. A saddle has a negative curvature in DFT along the reacting bonds, and may have soft unstable motions besides. Where none was reached, the top is a structure that springs held, without the springs' energy, which can lie above or below the true saddle. Where the way in has a top too, the values are for the one whose free energy at 500 K is estimated to be higher, and each rate takes whichever is higher by its own method and temperature. A second learned potential also annealed some of the best structures, and its structure is used where DFT found that clearly lower. A lower pose or path, or another reaction altogether, may exist.", "states": "All of these are r²SCAN+rVV10's, unless a key names another method. An atom's number is its place in the cell, and a bonded neighbour is any atom within about 1.3 times the sum of the covalent radii, which at a saddle can be a mere contact. Energies count from the surface before the step, with any arriving gas far away. The dipole is the whole cell's, and is positive where its positive end is on top. The room above a site is the mean distance to the inhibitors' nearest heavy atom from points 1.5, 3 and 4.5 Å above it, each counted up to 6 Å. Positions are those of the precursor and the atoms that hold it, with the vacuum along +z.", "rates": "Rates are by transition-state theory, from each named method's energies on r²SCAN+rVV10's structures, with a value for each temperature. The spread is the range of the methods' logarithms. rev-vdW-DF2 and optB88-vdW are close kin, so their agreement shows little. Gases are ideal, with their translation, rigid rotation, symmetry number and spin. Vibrations from the clean face are r²SCAN+rVV10's harmonic ones for the same sort of state without the inhibitor, so they leave out any entropy that crowding takes. Estimated vibrations come from a rule of ours, which turns a gas's rigid motions into soft vibrations and is fitted to calculated ones, so their prefactors are only typical ones. On 919 calculated states, most of them outside that fit, it misses the free energy's thermal part by 12% on average (about 13-fold in a rate at 280 °C), and by far more with bulky ligands, so it's shifted to match a like calculated state where there is one. Every site is taken to cover 0.2 nm², to match the calculated one, to ignore its neighbours and to trap each molecule that strikes it while it's empty. Desorption follows from that by detailed balance. “At once” marks a constant over kT/h, about 10¹³ s⁻¹, where this theory fails and no spread is given. A reaction's rate is how fast an unreacted site is converted for good, if that were its only reaction. A product can fall back until its by-product leaves, or until a further step uses it up, which is assumed to take a second. Only the time that a site spends unreacted is counted, so a rate can exceed that step's. A reaction with no barrier, whose product lies below the bound molecule, is taken straight from the gas, with no wait as that molecule, so its rate is an upper limit. An H atom that splits off an arriving molecule on a metal is assumed not to return. The rate includes the wait for a molecule, so it can't exceed the collisions, and methods that all reach that limit may still differ on the barrier. Tunnelling, other conformers and a weakly bound molecule's free gliding are left out, so the spread isn't the whole error. These are single steps on an ideal face, and not rates of growth."}, "known_errors": ["This method's transition states missed our check against measurements: r²SCAN+rVV10 put 18 of 19, mostly of small molecules on silicon and metals, lower against the gas than experiments do, and was off by 0.38 eV on average (76% of their mean size, or 3.7 decades in a rate at 250 °C), and rev-vdW-DF2 by 0.30 eV (59%). A second check judged r²SCAN+rVV10's mean errors by pass marks that we fixed beforehand. Its measurements are mostly of small molecules, and its desorptions mostly of weakly bound ones, near 200 K. The 55 free-energy barriers to desorption from metals were 22% off, mostly too high, which passes, but is no better than guessing one value for all (rev-vdW-DF2 was 30% off, mostly too low, and misses). Without Au and Ag r²SCAN+rVV10's error is 32%, which would miss. The 31 on bare oxides and graphite were 18% off, which passes (rev-vdW-DF2 was 29% off, and misses). The 20 prefactors of desorption were 1.5 decades off, mostly too high, which only just passes, but is no better than guessing one value for all. The 16 free-energy barriers to a first reaction on metals were 26% off, mostly too low, which misses (rev-vdW-DF2 was 26% off, mostly too low, and misses). The 14 free-energy barriers to a layer's decomposition on metals were 51% off, mostly too high, which misses, and is no better than guessing one value for all (rev-vdW-DF2 was 50% off, and misses). The worst was four times too high, in a perfect layer that left its fragments no free site, and 3 more layers gave no value. The 10 chances that a precursor reacts at a collision were 4.2 decades off, too high in 8, which misses, and is no better than guessing one value for all (rev-vdW-DF2 was 4.0 decades off, too high in 8, and misses). About half of those references are our estimates from the dose that saturates a face, whereas the calculation is for its best site. The 12 chances that H₂ or CH₄ reacts at a collision with a metal were 1.6 decades off, too high in 12, which passes (rev-vdW-DF2 was 1.0 decades off, too high in 10, and passes). The 43 full layers' densities were 27% off, which misses. On metals the outcome was right for 42 of 43 molecules that react on heating, and 18 of 27 that leave whole, which misses. Another 5 of its slowest cases hadn't ended. No rate was checked for a precursor of Mo, Ru or Hf, on a native oxide, or for any precursor on a layer.", "The layer is one packing in a small periodic cell, on an ideal slab, and a missing molecule repeats in every cell. A real layer has a range of gaps, and boundaries and dirt, and can spread aside to make room. A co-reactant can also change it, as by hydrolysing a silane's remaining ligands. So these numbers don't say whether a real film grows. No barrier in a layer has been checked against a measurement.", "Forty cases on layers were searched again, from another seed and with twice the effort. In r²SCAN+rVV10, 76 bound states moved by 0.06 eV on average (5% of the binding), and three were lower by 0.2 to 0.9 eV. 126 reactions' tops moved by 0.15 eV (13% of their mean distance from the gas's level): 12 were lower by 0.2 to 1.3 eV, and 14 higher by 0.2 to 1.0. So the fastest rate at 250 °C moved over a hundredfold on 17 of 75 faces. Both searches share their potentials and their rules for sites, and can miss the same path.", "Outside the rates, energies are electronic ones, extrapolated to no smearing, with no zero-point, thermal or entropy terms and no spin–orbit coupling. They hold for this slab and coverage, and the slab's size wasn't varied for this case.", "These are calculated steps on ideal slabs, and no forecast of whether or where a film grows, even where the methods agree. A rule that we built on such steps called 22 of 50 published cases of selective deposition rightly (44%), where always saying “no selectivity” gets 25."], "on_the_full_layer": {"the_layer_alone": {"room_above_the_roomiest_site_Å": 3.2, "work_function_eV": 3.72, "dipole_e_Å": 1.22}, "binding": {"value": {"quantity": "adsorption energy of the whole precursor, which is negative where it binds", "eV": {"r²SCAN+rVV10": -3.36, "optB88-vdW": -2.66, "rev-vdW-DF2": -2.81}, "agreement": "The slab's 3 methods with dispersion agree on the sign, and span 0.70 eV, or 21% of r²SCAN+rVV10's value."}, "held_by": "bonding of its Si to the face's Ru and bonding of its H to the face's Ru", "shortest_distances_Å": {"its Si to the face's Ru": 2.34}, "height_of_its_Si_above_the_undisturbed_layer's_highest_heavy_atom_Å": -0.4, "bader_charge_of_the_bound_molecule_e": 0.14}, "reactions": [{"sort": "scission of its Si–H bond", "equation": "SiH₃(NiPr₂) → SiH₂(NiPr₂)* + H*", "outcome": "DFT converged a saddle, which in the learned potential leads from the whole precursor to the products. On the way in between the inhibitors, the potential found no hump that lay above both its own top of the reaction and a level 1.1 eV under the gas. That top lies below the bound precursor, so no barrier from there was found.", "values": [{"quantity": "energy of the saddle, from the layer and the gas apart", "eV": {"r²SCAN+rVV10": -3.37, "optB88-vdW": -2.69, "rev-vdW-DF2": -2.83}, "agreement": "The slab's 3 methods with dispersion agree on the sign, and span 0.68 eV, or 20% of r²SCAN+rVV10's value."}, {"quantity": "reaction energy with all the products on the surface, from the layer and the gas apart", "eV": {"r²SCAN+rVV10": -3.51, "optB88-vdW": -2.83, "rev-vdW-DF2": -2.98}, "agreement": "The slab's 3 methods with dispersion agree on the sign, and span 0.68 eV, or 19% of r²SCAN+rVV10's value."}], "states": [{"state": "the reaction's top", "energy_eV": -3.37, "lengths_Å": {"Si140–H141": 2.22, "Si140–Ru98": 2.41, "H141–Ru98": 1.64}, "height_of_its_Si_above_the_undisturbed_layer's_highest_heavy_atom_Å": -0.4, "bonded_neighbours_Å": {"Ru98": "H141 1.64, Si140 2.41, 9 Ru at 2.63 to 2.82", "Si140": "N147 1.73, H142 1.77, Ru77 2.31, Ru97 2.36, Ru98 2.41", "H141": "Ru98 1.64"}, "bader_charges_e": {"Ru98": -0.12, "Si140": 1.84, "H141": -0.23}, "work_function_eV": 3.39, "dipole_e_Å": 1.49}, {"state": "the products on the surface", "energy_eV": -3.51, "lengths_Å": {"Si140–H141": 2.83, "Si140–Ru98": 2.36, "H141–Ru98": 1.8}, "height_of_its_Si_above_the_undisturbed_layer's_highest_heavy_atom_Å": -0.4, "bonded_neighbours_Å": {"Ru98": "H141 1.80, Si140 2.36, 9 Ru at 2.63 to 2.78", "Si140": "N147 1.74, H143 1.78, H142 1.79, Ru77 2.35, Ru98 2.36, Ru97 2.40", "H141": "Ru98 1.80, Ru94 1.87, Ru93 1.99"}, "bader_charges_e": {"Ru98": -0.14, "Si140": 1.82, "H141": -0.27}, "work_function_eV": 3.36, "dipole_e_Å": 1.52}]}, {"sort": "the reaction of a pose as DFT relaxed it", "equation": "SiH₃(NiPr₂) → its products* (Si–H parted)", "outcome": "A pose that the learned potential had reached from the gas, with springs keeping the precursor whole, reacted as DFT relaxed it. No barrier before that pose was searched for.", "values": [{"quantity": "reaction energy with all the products on the surface, from the layer and the gas apart", "eV": {"r²SCAN+rVV10": -3.51, "optB88-vdW": -2.86, "rev-vdW-DF2": -2.99}, "agreement": "The slab's 3 methods with dispersion agree on the sign, and span 0.65 eV, or 19% of r²SCAN+rVV10's value."}], "states": [{"state": "the products on the surface", "energy_eV": -3.51, "height_of_its_Si_above_the_undisturbed_layer's_highest_heavy_atom_Å": -0.4, "bonded_neighbours_Å": {"Si140": "N147 1.73, H142 1.73, H141 1.82, Ru77 2.30, Ru97 2.35, Ru98 2.49"}, "bader_charges_e": {"Si140": 1.91}, "work_function_eV": 3.42, "dipole_e_Å": 1.47}], "positions_Å": {"the products on the surface": "Ru77 2.70 12.53 12.38; Ru82 1.38 14.79 12.27; Ru97 4.12 10.09 12.37; Ru98 1.36 10.09 12.40; Si140 2.87 11.05 14.13; H141 1.44 9.92 14.09; H142 4.15 9.87 14.05; H143 2.05 13.60 13.54; C144 3.18 13.31 17.33; C145 2.27 12.41 16.49; C146 1.11 11.90 17.34; N147 3.01 11.32 15.83; C148 3.73 10.42 16.76; C149 3.21 9.00 16.68; C150 5.25 10.54 16.59; H151 3.53 12.80 18.23; H152 4.05 13.64 16.77; H153 2.63 14.20 17.65; H154 1.85 13.03 15.68; H155 1.47 11.35 18.21; H156 0.45 11.24 16.77; H157 0.51 12.74 17.71; H158 3.50 10.78 17.77; H159 3.26 8.63 15.65; H160 2.16 8.96 16.98; H161 3.78 8.32 17.31; H162 5.57 11.55 16.83; H163 5.77 9.84 17.25; H164 5.56 10.33 15.56"}}], "not_searched": ["No further reaction was searched, since in the learned potential the precursor reacts freely with the face itself."], "note_on_the_rates": "The bound precursor hardly leaves at these temperatures, so its metal is taken up however slowly it then reacts.", "rates": {"celsius": [150, 250, 350], "gas_pressure_Pa": 10, "log10_collisions_with_a_site_per_second": [4.3, 4.3, 4.3], "the_whole_molecule": {"vibrations": "estimated", "entropy_of_adsorption_J_per_mol_K_at_250_C_and_1_bar": -191, "desorption": {"log10_prefactor_per_second_at_250_C": 18.0, "arrhenius_activation_energy_eV_at_250_C": {"r²SCAN+rVV10": 3.4, "rev-vdW-DF2": 2.84, "optB88-vdW": 2.69}, "log10_rate_constant_per_second": {"r²SCAN+rVV10": [-22.4, -14.7, -9.4], "rev-vdW-DF2": [-15.8, -9.3, -4.9], "optB88-vdW": [-14.1, -7.9, -3.8], "spread": [8.3, 6.8, 5.6]}}, "log10_share_of_sites_taken_if_it_did_not_react": {"r²SCAN+rVV10": [0.0, 0.0, 0.0], "rev-vdW-DF2": [0.0, 0.0, 0.0], "optB88-vdW": [0.0, 0.0, 0.0], "spread": [0.0, 0.0, 0.0]}}, "reactions": [{"equation": "SiH₃(NiPr₂) → SiH₂(NiPr₂)* + H*", "note": "By r²SCAN+rVV10 at 150 °C its H could return within a second, so its rate holds only if that H is carried off.", "vibrations": "from the clean face and estimated", "over_its_transition_state_from_the_bound_molecule": {"log10_prefactor_per_second_at_250_C": 13.1, "log10_rate_constant_per_second": {"r²SCAN+rVV10": ["at once", 13.0, 13.0], "rev-vdW-DF2": ["at once", "at once", 13.1], "optB88-vdW": ["at once", "at once", "at once"]}}, "log10_rate_per_site_per_second_if_it_were_the_only_reaction": {"r²SCAN+rVV10": [4.3, 4.3, 4.3], "rev-vdW-DF2": [4.3, 4.3, 4.3], "optB88-vdW": [4.3, 4.3, 4.3], "spread": [0.0, 0.0, 0.0]}}, {"equation": "SiH₃(NiPr₂) → its products* (Si–H parted)", "note": "No barrier was found on the path to its product, so its rate is an upper limit.", "vibrations": "estimated", "log10_chance_that_a_colliding_molecule_reacts_before_it_leaves": {"r²SCAN+rVV10": [0.0, 0.0, 0.0], "rev-vdW-DF2": [0.0, 0.0, 0.0], "optB88-vdW": [0.0, 0.0, 0.0], "spread": [0.0, 0.0, 0.0]}, "log10_rate_per_site_per_second_if_it_were_the_only_reaction": {"r²SCAN+rVV10": [4.3, 4.3, 4.3], "rev-vdW-DF2": [4.3, 4.3, 4.3], "optB88-vdW": [4.3, 4.3, 4.3], "spread": [0.0, 0.0, 0.0]}}]}}, "on_the_layer_with_one_molecule_missing": {"the_layer_alone": {"room_above_the_roomiest_site_Å": 4.9, "work_function_eV": 4.07, "dipole_e_Å": 0.94}, "binding": {"value": {"quantity": "adsorption energy of the whole precursor, which is negative where it binds", "eV": {"r²SCAN+rVV10": -3.83, "optB88-vdW": -3.11, "rev-vdW-DF2": -3.27}, "agreement": "The slab's 3 methods with dispersion agree on the sign, and span 0.72 eV, or 19% of r²SCAN+rVV10's value."}, "held_by": "bonding of its Si to the face's Ru and bonding of its H to the face's Ru", "shortest_distances_Å": {"its Si to the face's Ru": 2.3}, "height_of_its_Si_above_the_undisturbed_layer's_highest_heavy_atom_Å": -0.4, "bader_charge_of_the_bound_molecule_e": 0.27}, "reactions": [{"sort": "scission of its Si–H bond", "equation": "SiH₃(NiPr₂) → SiH₂(NiPr₂)* + H*, where the product has changes beyond this equation (2 more H parted from the Si)", "outcome": "The learned potential found no barrier to the change of bonds, and DFT didn't test that.", "doubts": ["Some of these results are doubtful; see the notes after them."], "values": [{"quantity": "reaction energy with all the products on the surface, from the layer and the gas apart", "eV": {"r²SCAN+rVV10": -4.5, "optB88-vdW": -3.79, "rev-vdW-DF2": -3.99}, "agreement": "The slab's 3 methods with dispersion agree on the sign, and span 0.71 eV, or 16% of r²SCAN+rVV10's value."}], "states": [{"state": "the products on the surface", "energy_eV": -4.5, "lengths_Å": {"Si127–H128": 3.12, "H128–Ru76": 1.78}, "height_of_its_Si_above_the_undisturbed_layer's_highest_heavy_atom_Å": -0.4, "bonded_neighbours_Å": {"Ru76": "H128 1.78, Si127 2.33, 9 Ru at 2.62 to 2.82", "Si127": "N134 1.70, Ru81 2.30, Ru76 2.33, Ru77 2.39", "H128": "Ru76 1.78, Ru96 1.94, Ru80 1.96"}, "bader_charges_e": {"Ru76": -0.18, "Si127": 1.48, "H128": -0.28}, "work_function_eV": 3.66, "dipole_e_Å": 1.28}], "positions_Å": {"the products on the surface": "Ru76 12.19 0.74 12.39; Ru77 9.41 0.76 12.37; Ru80 14.82 0.82 12.32; Ru81 10.79 3.19 12.37; Ru86 9.47 5.46 12.30; Ru90 12.17 5.48 12.32; Ru96 13.47 -1.55 12.29; Ru97 10.79 -1.56 12.30; Ru98 8.12 -1.59 12.30; Si127 10.84 1.63 14.07; H128 13.44 0.01 13.44; H129 10.81 4.66 13.43; H130 9.36 -0.75 13.41; C131 12.75 0.63 16.73; C132 11.23 0.67 16.70; C133 10.65 -0.70 16.37; N134 10.73 1.70 15.77; C135 10.09 2.90 16.34; C136 8.77 2.56 17.02; C137 11.05 3.67 17.24; H138 13.14 0.33 15.75; H139 13.17 1.61 16.97; H140 13.10 -0.09 17.47; H141 10.87 0.96 17.69; H142 10.98 -1.03 15.38; H143 9.56 -0.67 16.36; H144 10.98 -1.44 17.10; H145 9.86 3.55 15.48; H146 8.91 1.87 17.86; H147 8.08 2.11 16.31; H148 8.31 3.47 17.42; H149 11.95 3.95 16.69; H150 10.57 4.59 17.60; H151 11.34 3.09 18.12"}, "notes_on_the_results": {"doubts": ["Bonds that the equation doesn't show have changed in the products on the surface (Si127–H129 and Si127–H130 parted), and its energy includes that."]}}, {"sort": "the reaction of a pose as DFT relaxed it", "equation": "SiH₃(NiPr₂) → its products* (Si–H parted)", "outcome": "A pose that the learned potential had reached from the gas, with springs keeping the precursor whole, reacted as DFT relaxed it. No barrier before that pose was searched for.", "values": [{"quantity": "reaction energy with all the products on the surface, from the layer and the gas apart", "eV": {"r²SCAN+rVV10": -4.17, "optB88-vdW": -3.42, "rev-vdW-DF2": -3.6}, "agreement": "The slab's 3 methods with dispersion agree on the sign, and span 0.75 eV, or 18% of r²SCAN+rVV10's value."}], "states": [{"state": "the products on the surface", "energy_eV": -4.17, "height_of_its_Si_above_the_undisturbed_layer's_highest_heavy_atom_Å": -0.4, "bonded_neighbours_Å": {"Si127": "N134 1.71, H130 1.80, H128 1.90, Ru85 2.32, Ru89 2.33, Ru84 2.39"}, "bader_charges_e": {"Si127": 1.84}, "work_function_eV": 3.64, "dipole_e_Å": 1.3}]}], "not_searched": ["No further reaction was searched, since in the learned potential the precursor reacts freely with the face itself."], "note_on_the_rates": "The bound precursor hardly leaves at these temperatures, so its metal is taken up however slowly it then reacts.", "rates": {"celsius": [150, 250, 350], "gas_pressure_Pa": 10, "log10_collisions_with_a_site_per_second": [4.3, 4.3, 4.3], "the_whole_molecule": {"vibrations": "estimated", "entropy_of_adsorption_J_per_mol_K_at_250_C_and_1_bar": -191, "desorption": {"log10_prefactor_per_second_at_250_C": 18.0, "arrhenius_activation_energy_eV_at_250_C": {"r²SCAN+rVV10": 3.86, "rev-vdW-DF2": 3.3, "optB88-vdW": 3.14}, "log10_rate_constant_per_second": {"r²SCAN+rVV10": [-28.0, -19.2, -13.2], "rev-vdW-DF2": [-21.3, -13.8, -8.7], "optB88-vdW": [-19.4, -12.2, -7.4], "spread": [8.6, 7.0, 5.8]}}, "log10_share_of_sites_taken_if_it_did_not_react": {"r²SCAN+rVV10": [0.0, 0.0, 0.0], "rev-vdW-DF2": [0.0, 0.0, 0.0], "optB88-vdW": [0.0, 0.0, 0.0], "spread": [0.0, 0.0, 0.0]}}, "reactions": [{"equation": "SiH₃(NiPr₂) → SiH₂(NiPr₂)* + H*, where the product has changes beyond this equation (2 more H parted from the Si)", "note": "No barrier was found on the path to its product, so its rate is an upper limit.", "vibrations": "from the clean face and estimated", "log10_chance_that_a_colliding_molecule_reacts_before_it_leaves": {"r²SCAN+rVV10": [0.0, 0.0, 0.0], "rev-vdW-DF2": [0.0, 0.0, 0.0], "optB88-vdW": [0.0, 0.0, 0.0], "spread": [0.0, 0.0, 0.0]}, "log10_rate_per_site_per_second_if_it_were_the_only_reaction": {"r²SCAN+rVV10": [4.3, 4.3, 4.3], "rev-vdW-DF2": [4.3, 4.3, 4.3], "optB88-vdW": [4.3, 4.3, 4.3], "spread": [0.0, 0.0, 0.0]}}, {"equation": "SiH₃(NiPr₂) → its products* (Si–H parted)", "note": "No barrier was found on the path to its product, so its rate is an upper limit.", "vibrations": "estimated", "log10_rate_per_site_per_second_if_it_were_the_only_reaction": {"r²SCAN+rVV10": [4.3, 4.3, 4.3], "rev-vdW-DF2": [4.3, 4.3, 4.3], "optB88-vdW": [4.3, 4.3, 4.3], "spread": [0.0, 0.0, 0.0]}}]}}, "run_times": ["annealing of the layer with the learned potential PET-MAD and D3(BJ), 2 runs (126 to 139 atoms): 431 to 497 s each on 16 vCPUs (AMD EPYC).", "search for the precursor's poses on the layer with the learned potential PET-MAD and D3(BJ), 2 runs (151 to 164 atoms): 617 to 731 s each on 16 vCPUs (Intel Xeon).", "search for the precursor's reaction in the layer with the learned potential PET-MAD and D3(BJ), 2 runs (151 to 164 atoms): 1,138 to 1,672 s each on 16 vCPUs (Intel Xeon).", "r²SCAN+rVV10 relaxation of a molecule in the DFT code, with the learned potential PET-MAD choosing the steps (25 atoms): 90 s on 8 vCPUs (Intel Xeon).", "r²SCAN+rVV10 single point of a molecule in the DFT code, with a search for lower electronic states (25 atoms): 66 s on 8 vCPUs (Intel Xeon).", "r²SCAN+rVV10 relaxation, with the learned potential PET-MAD choosing the steps, 13 runs (126 to 164 atoms): 83 to 1,076 s each on 16 vCPUs (AMD EPYC, Intel Xeon).", "anneals by molecular dynamics, and relaxations with a learned potential, and not DFT, 4 runs (151 to 164 atoms): 113 to 182 s each on one shared H100.", "r²SCAN+rVV10 single point, with a search for lower electronic states, 9 runs (126 to 164 atoms): 1,837 to 5,934 s each on 16 vCPUs (AMD EPYC, Intel Xeon).", "r²SCAN+rVV10 search for a saddle in the DFT code, with the learned potential PET-MAD choosing the steps (164 atoms): 1,261 s on 16 vCPUs (Intel Xeon).", "rev-vdW-DF2 single point, with a search for lower electronic states, 9 runs (126 to 164 atoms): 663 to 1,689 s each on 16 vCPUs (AMD EPYC, Intel Xeon).", "optB88-vdW single point, with a search for lower electronic states, 9 runs (126 to 164 atoms): 611 to 1,783 s each on 16 vCPUs (AMD EPYC, Intel Xeon).", "rev-vdW-DF2 single point of a molecule in the DFT code, with a search for lower electronic states (25 atoms): 94 s on 8 vCPUs (Intel Xeon).", "optB88-vdW single point of a molecule in the DFT code, with a search for lower electronic states (25 atoms): 88 s on 8 vCPUs (Intel Xeon)."]}